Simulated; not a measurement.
{"formula": "TiCrMn", "space_group": "Amm2", "property": "plasma frequency and Fermi velocity", "method": {"name": "r²SCAN", "program": "The DFT code and BoltzTraP2 26.3.1", "known_error": "In our tests on 28 metals, its plasma frequencies missed the measured ones by 13% in the median and were mostly too high, most of all in the magnets Fe and FeSn, at 1.7 and 2.6 times the measured."}, "notes": ["BoltzTraP2 interpolated the bands from 744 irreducible k-points. The sums over the Fermi surface are at 300 K, without spin–orbit coupling. The plasma frequency is Drude's, unscreened. All electrons are taken to have one mean free path λ, which isn't calculated. Correlations that make electrons heavier are left out.", "These are the figures of the magnetic order that is given, and can change much with that order.", "The remaining notes are on the crystal's structure and ground state.", "r²SCAN puts the magnetic metals Cr, Fe and Co too low in energy beside many of their compounds, so one that has been made can seem unstable, most of all where that element is among its competing phases.", "r²SCAN can give a metal moments that are too large, or that the real one lacks, and can choose the wrong order."], "caution": "The crystal's structure or ground state is in some doubt; see the notes after the results.", "values": {"plasma_frequency_eV": 1.88, "rms_fermi_velocity_1e5_m_per_s": 1.59, "resistivity_times_mean_free_path_1e-16_ohm_m2": 25.0, "lowest_plasma_frequency_eV": 1.41, "highest_plasma_frequency_eV": 2.43, "resistivity_times_mean_free_path_along_best_axis_1e-16_ohm_m2": 17.3, "resistivity_times_mean_free_path_along_worst_axis_1e-16_ohm_m2": 34.1}, "structure": {"cell": {"a": 7.786, "b": 4.933, "c": 8.542}, "sites": [["Ti", "4c", 0.1836, 0, 0], ["Ti", "4c", 0.313, 0, 0.3213], ["Cr", "4c", 0.2502, 0, 0.6613], ["Cr", "4d", 0, 0.2443, 0.2496], ["Mn", "2a", 0, 0, 0.4902], ["Mn", "2b", 0.5, 0, 0.8359], ["Mn", "4e", 0.5, 0.2466, 0.0755]], "relaxed_in": "r²SCAN", "starting_structure": "a calculated one from the Materials Project"}, "ground_state": {"method": "r²SCAN", "program": "dft", "energy_above_hull_meV_per_atom": 72, "magnetic_order": "antiferromagnetic"}, "notes_on_the_results": {"notes": ["The plasma frequency is 2.43 eV along b, 1.65 along c and 1.41 along a, with a root mean square of 1.88. On their own k-mesh, these sums have 0.73 states per eV and atom at the Fermi level.", "The resistivity times λ is 17.3 × 10⁻¹⁶ Ω m² along b, 30.2 along c and 34.1 along a, with a harmonic mean of 25.0.", "The remaining notes are on the crystal's structure and ground state.", "Against the structure on which the magnetic orders were first compared, the lowest one's relaxation strains the crystal by up to 3.4% and shifts atoms by up to 0.06 Å."]}, "run_times": {"this_property": ["r²SCAN single point with band energies, 12 runs (24 atoms, 300 k-points, spin-polarised): from 76 s (bands at 52 k-points) to 3.5 min (bands at 160 k-points) on 16 vCPUs (AMD EPYC), summing to 33 min.", "BoltzTraP2, band interpolation and Boltzmann transport, 4 runs (24 atoms, 28 bands): from 5 s (52 irreducible k-points) to 10 s (744 irreducible k-points) on 4 vCPUs (AMD EPYC), summing to 28 s.", "Together these used 8.7 vCPU-hours."]}}